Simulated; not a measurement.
{"formula": "YSc4Ag5", "space_group": "P4/mmm", "property": "plasma frequency and Fermi velocity", "method": {"name": "r²SCAN", "program": "The DFT code and BoltzTraP2 26.3.1", "known_error": "In our tests on 28 metals, its plasma frequencies missed the measured ones by 13% in the median and were mostly too high, most of all in the magnets Fe and FeSn, at 1.7 and 2.6 times the measured."}, "notes": ["BoltzTraP2 interpolated the bands from 1680 irreducible k-points. The sums over the Fermi surface are at 300 K, without spin–orbit coupling. The plasma frequency is Drude's, unscreened. All electrons are taken to have one mean free path λ, which isn't calculated. Correlations that make electrons heavier are left out."], "values": {"plasma_frequency_eV": 4.61, "rms_fermi_velocity_1e5_m_per_s": 4.98, "resistivity_times_mean_free_path_1e-16_ohm_m2": 12.2, "lowest_plasma_frequency_eV": 3.63, "highest_plasma_frequency_eV": 5.02, "resistivity_times_mean_free_path_along_best_axis_1e-16_ohm_m2": 10.3, "resistivity_times_mean_free_path_along_worst_axis_1e-16_ohm_m2": 18.9}, "structure": {"cell": {"a": 3.453, "c": 17.326}, "sites": [["Y", "1a", 0, 0, 0], ["Sc", "2g", 0, 0, 0.2078], ["Sc", "2g", 0, 0, 0.4027], ["Ag", "1d", 0.5, 0.5, 0.5], ["Ag", "2h", 0.5, 0.5, 0.1149], ["Ag", "2h", 0.5, 0.5, 0.3045]], "relaxed_in": "r²SCAN", "starting_structure": "a calculated one from the Alexandria database"}, "ground_state": {"method": "r²SCAN", "program": "dft", "energy_above_hull_meV_per_atom": 6, "magnetic_order": "none"}, "notes_on_the_results": {"notes": ["The plasma frequency is 5.02 eV in the ab plane and 3.63 along c, with a root mean square of 4.61. On their own k-mesh, these sums have 0.68 states per eV and atom at the Fermi level.", "The resistivity times λ is 10.3 × 10⁻¹⁶ Ω m² in the ab plane and 18.9 along c, with a harmonic mean of 12.2."]}, "run_times": {"this_property": ["r²SCAN single point with band energies (10 atoms, 256 k-points, bands at 56 k-points): 23 s on 4 vCPUs (AMD EPYC).", "r²SCAN single point with band energies, 9 runs (10 atoms, 256 k-points): from 10 s (bands at 126 k-points) to 32 s (bands at 675 k-points) on 16 vCPUs (AMD EPYC), summing to 3.2 min.", "BoltzTraP2, band interpolation and Boltzmann transport, 5 runs (10 atoms, 9 bands): from 7 s (56 irreducible k-points) to 23 s (1,680 irreducible k-points) on 4 vCPUs (Intel Xeon), summing to 55 s.", "Together these used 56 vCPU-minutes."]}}